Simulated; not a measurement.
{"formula": "V5Te8", "space_group": "C2/m", "property": "magnetic moments under pressure", "method": {"name": "r²SCAN+rVV10, from cells of slightly less and more volume with the shape and atoms relaxed, at 0 K", "program": "dft", "known_error": "In our tests of r²SCAN on three strongly magnetic metals, the net moment's fall with pressure was within 12% of the measured one in two of them, but three times too small in YFe₂, and in 29 crystals whose d ln m/d ln V was 1 or more, another meta-GGA found no magnetic order in half, and typically differed by a factor of two in the rest."}, "notes": ["The values leave out spin–orbit coupling.", "The remaining notes are on the crystal's structure and ground state.", "r²SCAN+rVV10 can give a metal moments that are too large, or that the real one lacks, and can choose the wrong order.", "r²SCAN's large moments on V made several metals' volumes over 5% too large in our tests."], "caution": "The crystal's structure or ground state is in some doubt; see the notes after the results.", "values": {"log_moment_slope_with_log_volume": 0.51, "hydrostatic_bulk_modulus_GPa": 53.4}, "structure": {"cell": {"a": 12.463, "b": 7.867, "c": 8.974, "beta": 132.85}, "sites": [["V", "2a", 0, 0, 0], ["V", "4h", 0, 0.2853, 0.5], ["V", "4i", 0.2846, 0, 0.0478], ["Te", "4i", 0.0138, 0, 0.3199], ["Te", "4i", 0.4281, 0, 0.6533], ["Te", "8j", 0.2074, 0.2518, 0.1662]], "relaxed_in": "r²SCAN+rVV10", "starting_structure": "a calculated one from the Materials Project"}, "ground_state": {"method": "r²SCAN+rVV10", "program": "dft", "energy_above_hull_meV_per_atom": 17, "magnetic_order": "ferromagnetic"}, "notes_on_the_results": {"notes": ["With 2% less and more volume (steps of 0.02 in ln V), and the shape and atoms relaxed, in the same magnetic order, the pressure changes by +1.12 and −1.01 GPa, which is a bulk modulus of 53.4 GPa. Each 1% of volume changes a by 0.44%, b by 0.29% and c by 0.35%, and the angles too.", "The integral of the spin density's size, which is 1.02 μB per atom, changes by −1.02% when squeezed and by +1.00% when stretched, so d ln m/d ln V is 0.51. The net moment changes by +0.005 and −0.004 μB per formula unit.", "The remaining notes are on the crystal's structure and ground state.", "Learned potentials relaxed some other structures of this formula and put them higher, and DFT didn't calculate them, so one may still be lower."]}, "run_times": {"this_property": ["r²SCAN+rVV10 relaxation in a fixed cell, 9 runs (13 atoms, 294 k-points, spin-polarised): from 67 s (3 steps) to 1.8 min (4 steps) on 16 vCPUs, summing to 13 min."]}}